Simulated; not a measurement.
{"formula": "K2PbCl8", "space_group": "C2/m", "property": "Bader charges", "method": {"name": "r²SCAN+rVV10, with Bader's analysis of the density", "program": "our DFT code", "known_error": "In our tests on over 100 crystals, our DFT code's and VASP's mean charges of an element differed by 0.01 e in the median, and by about 0.3 e at most, in perchlorates, where our DFT code's match a calculation with all the electrons."}, "notes": ["Sites are numbered by element in the order of the structure's list, and are given only where an element's atoms differ by 0.05 e or more.", "A Bader charge is not an oxidation state: in a salt it's usually smaller, and in an alloy it also counts how the atoms share the space.", "Our own script averages the atoms' charges, and gives any maximum of the density on a bond between two like atoms of a non-metal or metalloid to those atoms.", "The values leave out spin–orbit coupling.", "The remaining notes are on the crystal's structure and ground state.", "The gap of a halide in r²SCAN+rVV10 is typically 25 to 35% too narrow, by our tests."], "values": {"mean_charges_e": {"K": 0.88, "Pb": 1.78, "Cl": -0.44}, "charges_of_unlike_sites_e": {"Cl1": -0.52, "Cl2": -0.06, "Cl3": -0.6}, "mean_basin_volumes_Å3": {"K": 21.9, "Pb": 16.4, "Cl": 33.1}}, "structure": {"cell": {"a": 11.906, "b": 8.631, "c": 7.688, "beta": 116.49}, "sites": [["K", "4i", 0.2503, 0, 0.6289], ["Pb", "2a", 0, 0, 0], ["Cl", "4i", 0.2111, 0, 0.9959], ["Cl", "4i", 0.4165, 0, 0.3762], ["Cl", "8j", 0.0783, 0.2044, 0.2679]], "relaxed_in": "r²SCAN+rVV10", "starting_structure": "a calculated one from the Alexandria database"}, "ground_state": {"method": "r²SCAN+rVV10", "program": "our DFT code", "energy_above_hull_meV_per_atom": 64, "magnetic_order": "none"}, "notes_on_the_results": {"notes": ["The basins leave out 8% of the cell, where the density is under 0.001 electrons per bohr³."]}, "run_times": {"this_property": ["Our DFT code, r²SCAN+rVV10 single point with Bader charges (11 atoms, 5×5×5 k-mesh): 12 s on 16 vCPUs (Intel Xeon)."]}}